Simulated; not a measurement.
{"property": "adsorption energy", "adsorbate": "GaCl3", "adsorbate_name": "gallium trichloride", "adsorbate_formula": "Cl3Ga", "surface": "bare NiAl(110)", "series": ["Adsorption of compounds of Ga on bare NiAl(110), changing the ligands", "Adsorption of the compounds MCl3 on bare NiAl(110), changing the central atom M", "Adsorption of GaCl3 on bare silicides and aluminides, changing the compound"], "definition": "The energy of the slab with one adsorbate, less those of the relaxed clean slab and the free adsorbate, so that a negative one means binding. It has no zero-point, thermal or spin–orbit term.", "method": "Plane-wave PAW DFT, with a dipole correction and Gaussian smearing of 0.2 eV, extrapolated to none. r²SCAN+rVV10 relaxed the slabs at a cutoff of 570 eV with a shifted 2×2 mesh, and their energies are single points with a Γ-centred 3×3 mesh. rev-vdW-DF2 and vdW-DF2 each relaxed the lowest structure and its references again, with no search of its own (so a looser form may be lower in it) and with the slab scaled to its own lattice, at 510 eV (570 for vdW-DF2). The free adsorbate is in a box, at Γ with 0.01 eV of smearing. The DFT code's cutoffs are the middle of a smooth edge, and its single points have its search for lower electronic states. The slab's runs have no spin.", "slab": "The slab was cut from the bulk crystal, with 4 atomic layers. The lowest 2 are held at the bulk's places. Its cell has 32 Ni and 32 Al, and one adsorbate on one side, which is 1.08 per nm².", "search": "The learned potential PET-MAD with D3 and another learned potential proposed poses from 208 starts and 48 further moves. DFT took a few steps in 10 trials, and went on to relax 5. The search was for the whole molecule, and didn't look for its reactions, whose products may lie much lower. Starts were put in contact, so a barrier may lie between the gas and a structure here.", "known_errors": "Against 16 measured energies of NH₃ and small organic molecules on Cu, Ag, Au and Pt, r²SCAN+rVV10 failed our check. It missed them by 0.22 eV on average (31% of their mean), always binding too strongly, and changes between like cases by 0.22 eV (42%). The other methods' errors in the energies were 11% in rev-vdW-DF2, 34% in vdW-DF2 and 55% in RPBE (4 cases). None of those adsorbates had Cl or Ga. Against the RPA on its own structures, on Cu, Ru, Mo and TiN, r²SCAN+rVV10 bound molecules more strongly by 0.42 eV on average (44%, in 38 cases), and atoms and radicals by 0.45 eV (12%, in 17). rev-vdW-DF2 did so by 21% and 13%. In 70 random cases, two searches that were at least as thorough as this one differed by over 0.05 eV in five (by up to 1.2 eV, or about 50%), and in a sixth only one of them found a minimum with the molecule whole. So a lower structure is missed in a few per cent or more. In 25 cases, 1.3 to 2 times the area moved the energy by 0.02 eV on average (1%), and 0.19 at most. On ten metallic faces two more held layers moved CO's and O's energies by 0.06 eV on average (2%), and by 0.13 at most.", "notes": ["The energies count from a single molecule, but its vapour can be largely dimers or larger clusters, from which it would bind less strongly."], "adsorption_energy_eV": {"r²SCAN+rVV10": -2.18, "rev-vdW-DF2": -2.07, "vdW-DF2": null}, "why_null": {"vdW-DF2": "It didn't keep this form in that functional. It is split into ClGa (bonded to the surface's Ni) and 2 × Cl (bonded to the surface's Al). Within the adsorbate 2 Ga–Cl bonds opened."}, "agreement": "The 2 functionals agree on the sign. They span 0.11 eV, or 5% of r²SCAN+rVV10's value.", "lower_product_from_another_start": {"about": "So in r²SCAN+rVV10 the whole adsorbate is at best metastable. The barrier to this wasn't calculated and may be high, and other products may lie lower.", "binding": "It is split into Cl2Ga (bonded to the surface's Al and Ni) and Cl (bonded to the surface's Al and Ni). Within the adsorbate 1 Ga–Cl bond opened.", "energy_from_the_same_zero_eV": {"r²SCAN+rVV10": -2.2, "rev-vdW-DF2": -2.03, "vdW-DF2": -1.59}}, "log10_of_the_desorption_rate_per_s": {"about": "Only an estimate, which takes the binding energy for the barrier. Its prefactor of 1e16 per second is assumed, and could be off by two or three powers of ten. Each 0.1 eV of error in the energy is about another, and r²SCAN+rVV10 mostly binds too strongly, so the true rate is probably higher, and may lie outside the range. A reaction may come first.", "150 °C": {"r²SCAN+rVV10": -10, "range_over_the_functionals": [-10, -9]}, "300 °C": {"r²SCAN+rVV10": -3, "range_over_the_functionals": [-3, -2]}}, "in_r²SCAN+rVV10": {"geometry": {"about": "A bond here is a distance within 0.4 Å of the sum of two covalent radii, or 0.3 Å with H.", "binding": "Its Ga is bonded to 1 Ni of the surface; 2 of its Cl are each bonded to 1 Al of the surface.", "bonds_to_the_surface": {"adsorbate Ga (which had bonds to 3 Cl) to surface Ni": {"ang": [2.27], "bond_index_ICOBI": [0.39]}, "adsorbate Cl (which had bonds to 1 Ga) to surface Al": {"ang": [2.36, 2.36], "bond_index_ICOBI": [0.48, 0.48]}}, "height_of_its_lowest_Ga_over_the_outermost_Al_and_Ni_ang": 2.16, "its_most_changed_bonds_free_and_adsorbed_ang": {"Ga–Cl": [[2.1, 2.395], [2.1, 2.395], [2.1, 2.143]]}, "angles_free_and_adsorbed_deg": {"at its bonded Ga": [[120.0, 120.0, 120.0], [100.0, 104.3, 104.4]]}, "largest_move_in_the_slab_but_for_H_ang": {"Al": 0.18}, "shortest_distance_to_its_periodic_images_ang": 6.97}, "parts_of_the_energy_eV": {"straining_the_slab": 0.22, "straining_the_adsorbate": 2.05, "joining_the_two_in_those_shapes": -4.45}, "rVV10's_term_within_the_whole_eV": -0.42, "bader_charges_e": {"net_on_the_adsorbate's_atoms": -0.92, "at_its_closest_bonds_before_and_after": {"adsorbate Ga (which had bonds to 3 Cl)": [1.61, 1.13], "surface Ni": [-1.81, -2.01], "adsorbate Cl (which had bonds to 1 Ga)": [-0.54, -0.74], "surface Al": [1.51, 1.82]}}, "dipole_of_the_free_adsorbate_debye": 0.0, "work_function_clean_and_covered_eV": [4.87, 5.58], "d_band_centre_of_the_clean_site_from_the_fermi_level_eV": {"Ni": -1.65}, "vibrations": {"about": "Harmonic and unscaled. The slab is fixed but for atoms bonded to the adsorbate (unless 6.5 or more times as heavy as their partner), so some modes are partly the slab's. The zero-point change is with all of it fixed. The adsorbed list has only modes with over 12% of their kinetic energy on the adsorbate, so it may lack the Ga–Ni and Al–Cl stretching against the surface, in which mostly the slab's lighter atom moves. Modes against the surface are rough, and those under 100 cm⁻¹ aren't listed.", "free_per_cm": [464, 464, 378, 138, 125, 125], "adsorbed_per_cm": [411, 327, 314, 291, 199, 190, 178, 167, 151, 125, 107], "change_of_zero_point_energy_on_adsorption_eV": 0.01}, "structure": {"about": "In Å, from the slab's nearest atom, with z along the outward normal.", "cell_ang": [[11.43, 0.0, 0.0], [-5.715, 8.082, 0.0], [0.0, 0.0, 27.0]], "adsorbate": ["Ga 0.10 0.00 2.27", "Cl 1.57 -1.83 2.73", "Cl 1.57 1.83 2.74", "Cl -1.28 0.00 3.91"], "nearest_atoms_of_the_slab": ["Ni 0.00 0.00 0.00", "Al 1.48 -2.03 0.38", "Al 1.48 2.03 0.39", "Al -1.41 2.03 0.17", "Al -1.41 -2.03 0.17", "Ni 2.96 0.00 -0.03", "Ni -2.85 0.00 -0.02", "Ni 2.92 -4.04 -0.02", "Ni 2.91 4.04 -0.02", "Al 4.37 -2.03 0.20", "Al 4.36 2.03 0.19", "Ni 0.04 -4.03 -0.02", "Ni 0.03 4.03 -0.02"]}}, "as_the_other_functionals_relaxed_it": {"rev-vdW-DF2": {"lattice_longer_by_percent": 0.8, "bond_from_its_Ga_to_Ni_ang": 2.3}}, "orbital_levels_from_the_vacuum_eV": {"about": "An empty level within 1.2 eV of the vacuum is left out.", "r²SCAN+rVV10": {"free_adsorbate": {"highest_filled": -8.37, "lowest_empty": -2.71}}}, "runs_below": "They are those on the slab with its adsorbate, and any that ran out of memory. The references' had like inputs, and are left out with their warnings. The first steps were stopped after six on purpose, which the DFT code can call a failure.", "run_times": ["relaxations with a learned potential, and not DFT (68 atoms): 23 s on one shared H100.", "search for poses with the learned potential PET-MAD-S 1.6.0 and D3 (68 atoms): 530 s on 16 vCPUs (AMD EPYC).", "r²SCAN+rVV10 first steps from several poses in the DFT code, 3 runs (68 atoms): 156 to 839 s each on 8 vCPUs (AMD EPYC, Intel Xeon).", "r²SCAN+rVV10 relaxation, 4 runs (68 atoms): 82 to 292 s each on 8 vCPUs (AMD EPYC, Intel Xeon).", "r²SCAN+rVV10 forces at displaced structures, for vibrations, in the DFT code (68 atoms): 3,294 s on 8 vCPUs (Intel Xeon).", "r²SCAN+rVV10 single point, 3 runs (68 atoms): 214 to 434 s each on 8 vCPUs (AMD EPYC, Intel Xeon).", "rev-vdW-DF2 relaxation, 2 runs (68 atoms): 79 to 115 s each on 8 vCPUs (AMD EPYC).", "rev-vdW-DF2 single point, 2 runs (68 atoms): 63 to 138 s each on 8 vCPUs (AMD EPYC, Intel Xeon).", "vdW-DF2 relaxation, 2 runs (68 atoms): 313 to 326 s each on 8 vCPUs (AMD EPYC, Intel Xeon).", "vdW-DF2 single point, 2 runs (68 atoms): 68 to 75 s each on 8 vCPUs (AMD EPYC)."]}